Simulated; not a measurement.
{"material": "amorphous SiO₂/largely crystalline HfO₂ with an oxide layer of 75% V and 25% Ti", "family": "dipole layers between amorphous silica and largely crystalline hafnia", "design": {"dopant": "V", "codopant": "Ti", "share": 25}, "added_cations_1e14_per_cm2": {"Ti": 1.81, "V": 5.44}, "method": "Learned potentials made this structure. NEP89 quenched the two films, and PET-MAD relaxed them, and then, with every mass set to 25 u, melted the middle of the stack at 5000 K, held it at 3200 K for 4.5 ps, cooled it to 1400 K in 9 ps and then to 100 K, and relaxed it. r²SCAN at 500 eV (PAW, Γ point, dipole correction) then relaxed it for up to 12 steps, towards 0.12 eV/Å. Atoms tagged 0 stayed where the potentials put them, and those tagged 2 moved as one body. The undoped stacks' and crystalline oxides' values were calculated beforehand in the DFT code, with the same PAW files. A threshold shift is the vacuum step of a blank, which is the same stack with a layer of HfO₂, less this stack's.", "check_against_measurements": "This method missed its check: for six elements, differences between mean shifts were 0.32 V off, where 0.25 was allowed and predicting no change gives 0.44. That supports a large change's direction, and not its size. The other quantities are unchecked. Measured with Ti alone, in other stacks: about +0.25 V for 1 nm of its oxide (Maeng et al., Applied Physics Letters 96, 082905, 2010). No measured shift was compared for V.", "limits": "There is no silicon channel, gate metal or fixed charge, and the layer was put at the interface by hand. The potentials have no explicit long-range electrostatics. PET-MAD's energies favour large dipoles more than r²SCAN's do, so it probably exaggerates differences between layers. The slab's free faces can set its gap. The melt's height is fixed by an assumed volume for each oxide, which the added thickness mostly repeats.", "note": "This is one small glass. Its step scatters from glass to glass by 0.6 to 1.2 V, depending on the layer, so only the mean of many is a prediction. A state's shares are as the DFT code divides it among the atoms, and another division would give other shares.", "zero_of_the_shifts": "The blank only adds HfO₂ to HfO₂, which should shift nothing, yet its vacuum step lies 0.26 ± 0.05 V from that of the stack with no layer, for an unknown cause. So the zero of these shifts is unsure by about that much, and those from the blank were mostly more negative than the measured ones. This layer's mean shift is negative from the blank and positive from the stack with no layer, so the calculation doesn't show which way it moves a threshold.", "threshold_shift_of_all_cells_V": {"mean": -0.222, "standard_error": 0.061, "cells": 125, "mean_from_the_stack_with_no_layer": 0.061}, "r2SCAN": {"vacuum_step_hafnia_less_silica_eV": -1.761, "slab_gap_eV": 2.41, "highest_filled_state_shares": {"O": 0.95, "Si": 0.0, "Hf": 0.04, "Ti": 0.0, "V": 0.01}, "lowest_empty_state_shares": {"O": 0.22, "Si": 0.0, "Hf": 0.02, "Ti": 0.01, "V": 0.74}, "threshold_shift_V": 0.745, "largest_force_left_eV_per_angstrom": 0.033, "dopants": {"Ti": {"effective_coordination_number": 4.24, "oxygen_bond_angstrom": 1.838, "share_of_its_oxygens_on_Si": 0.11, "share_of_its_oxygens_on_Hf": 0.44}, "V": {"effective_coordination_number": 3.98, "oxygen_bond_angstrom": 1.749, "share_of_its_oxygens_on_Si": 0.0, "share_of_its_oxygens_on_Hf": 0.71}}, "Si_O_Si_bridges": 47, "oxygens_on_one_Si": 2, "O_O_bonds": 0}, "structure_from_the_learned_potentials": {"cell_angstrom": [10.5, 10.5, 30.0], "elements": "O Si O O O Si Si Si Si O O Si O O O O Si O O O O O O Si O Si O O O O O Si O O O O Si O O Si O O Si O Si Si O O O Si Si Si Si O Si Si O Si O O O Si Si O O O O O O O O O O Hf O O O Hf Hf Hf O O O Hf O O O O Hf Hf Hf Hf O Hf Hf O O O O O Hf Hf O O O Hf Hf Hf O O O O O O O Hf O O O O O O O Hf O O Hf Hf Hf O O Hf O O O O Hf O O O O O O Hf O Ti O O O V O O O O O O V V O V O O Ti O O O O V O V O", "tags": "100111011111110000011000110101110111101010111000010100011101000001110001222211122121211111112122112221212221222211121112211212122111221122112212111111111111111111111111111", "positions_angstrom": [[4.828, 9.871, 12.064], [4.524, 10.298, 5.973], [1.972, 4.996, 6.519], [3.265, 10.387, 10.054], [2.223, 5.132, 10.824], [3.895, 2.661, 12.168], [3.104, 3.962, 7.09], [9.979, 6.294, 12.26], [5.864, 8.942, 11.232], [0.847, 8.567, 10.377], [8.777, 2.621, 17.779], [0.641, 8.973, 11.94], [3.15, 1.268, 12.421], [7.303, 3.126, 10.67], [4.598, 0.019, 7.611], [3.506, 0.895, 5.31], [0.924, 6.164, 6.984], [7.426, 4.479, 6.366], [9.435, 8.549, 8.683], [0.423, 4.998, 12.576], [7.431, 9.234, 11.476], [1.912, 10.171, 6.915], [0.801, 6.593, 8.554], [9.848, 1.529, 6.318], [0.198, 7.662, 12.781], [7.658, 4.995, 13.869], [3.828, 8.836, 5.749], [7.788, 1.152, 12.248], [4.62, 3.964, 6.422], [2.97, 3.769, 12.939], [4.734, 5.253, 10.871], [10.423, 7.537, 9.536], [3.237, 8.404, 8.268], [5.478, 2.564, 12.549], [6.219, 5.397, 13.156], [1.409, 1.185, 15.247], [3.322, 10.352, 11.696], [7.57, 10.186, 7.566], [7.869, 3.477, 13.307], [2.565, 8.672, 6.793], [9.934, 10.063, 12.08], [9.697, 3.078, 6.724], [7.079, 2.598, 12.199], [5.598, 7.474, 11.766], [5.961, 5.941, 11.641], [2.15, 1.126, 6.193], [9.974, 0.565, 7.631], [9.91, 5.659, 6.6], [6.497, 2.114, 6.954], [3.535, 4.488, 10.126], [7.138, 0.727, 6.383], [8.495, 10.458, 11.438], [8.919, 4.444, 7.072], [8.658, 4.427, 8.691], [4.135, 9.626, 8.896], [7.329, 4.374, 9.636], [5.47, 9.079, 9.652], [2.046, 5.024, 12.436], [6.092, 4.233, 8.568], [2.11, 9.498, 12.373], [2.488, 2.455, 7.089], [8.942, 10.105, 8.449], [6.124, 3.7, 7.025], [1.508, 7.546, 6.31], [8.492, 1.073, 5.538], [7.182, 5.683, 10.582], [8.73, 0.327, 9.879], [9.728, 6.57, 10.658], [3.309, 4.565, 8.555], [6.03, 0.002, 5.437], [0.724, 1.404, 5.46], [3.752, 2.943, 10.565], [3.583, 2.741, 22.872], [5.333, 3.858, 23.153], [0.086, 5.268, 22.671], [5.326, 5.229, 24.622], [1.766, 6.416, 20.167], [6.925, 0.207, 20.567], [7.297, 5.452, 20.519], [7.086, 1.275, 24.263], [7.083, 0.018, 22.681], [10.33, 3.656, 15.973], [1.832, 10.479, 24.635], [7.897, 0.503, 17.295], [7.08, 7.992, 22.864], [5.376, 9.291, 21.08], [1.834, 9.321, 21.097], [8.734, 9.414, 20.998], [0.098, 8.272, 17.019], [3.57, 10.368, 20.528], [0.118, 5.452, 20.546], [1.657, 2.86, 19.143], [3.571, 5.269, 22.672], [5.384, 2.899, 19.226], [8.836, 3.857, 23.156], [8.83, 5.232, 24.623], [7.253, 2.29, 20.193], [5.339, 7.851, 17.157], [8.838, 10.479, 24.633], [5.333, 10.48, 24.636], [5.33, 9.11, 23.163], [3.387, 5.351, 20.581], [3.58, 0.017, 22.679], [7.667, 4.507, 18.793], [0.085, 2.742, 22.874], [3.576, 6.52, 24.257], [1.833, 3.859, 23.16], [0.218, 10.387, 20.418], [0.085, 0.019, 22.675], [0.079, 7.993, 22.867], [5.337, 2.422, 24.683], [1.825, 7.672, 24.686], [5.078, 1.266, 20.469], [4.324, 6.83, 19.53], [3.854, 1.731, 18.089], [3.584, 1.272, 24.263], [10.436, 4.223, 18.904], [6.767, 7.15, 19.55], [5.761, 8.424, 14.512], [1.836, 2.422, 24.69], [5.331, 7.669, 24.685], [3.194, 8.42, 15.333], [0.011, 8.876, 19.06], [7.078, 6.522, 24.252], [10.285, 2.01, 20.225], [7.076, 5.268, 22.667], [8.982, 4.766, 17.169], [8.831, 9.11, 23.159], [0.085, 1.271, 24.263], [2.369, 3.927, 17.382], [4.398, 2.885, 15.644], [8.5, 8.234, 19.177], [7.087, 2.743, 22.869], [8.826, 7.672, 24.684], [1.721, 9.685, 17.259], [8.866, 4.093, 21.036], [1.829, 9.11, 23.16], [3.578, 7.993, 22.873], [8.646, 0.608, 19.204], [1.625, 4.013, 21.059], [1.83, 5.23, 24.634], [8.834, 2.422, 24.69], [9.017, 6.686, 20.529], [0.079, 6.524, 24.257], [8.662, 6.05, 13.136], [2.465, 6.771, 15.057], [1.021, 6.688, 16.113], [8.759, 9.12, 17.169], [5.491, 4.434, 20.858], [5.222, 8.114, 18.859], [6.148, 10.343, 16.291], [4.049, 9.373, 18.846], [2.53, 6.294, 13.304], [0.729, 1.69, 17.701], [7.881, 5.037, 15.481], [6.335, 1.874, 17.655], [3.844, 4.222, 16.631], [8.85, 2.714, 19.517], [0.664, 9.125, 15.132], [5.026, 9.021, 15.755], [6.782, 9.513, 18.894], [3.75, 5.682, 15.72], [4.785, 1.382, 16.634], [5.039, 4.422, 17.79], [3.492, 3.602, 19.676], [3.848, 0.094, 15.578], [9.212, 1.038, 15.849], [0.118, 1.986, 16.169], [1.996, 1.051, 20.03], [2.002, 10.024, 15.665], [9.358, 6.697, 17.778]]}, "structure_after_r2SCAN": {"cell_angstrom": [10.5, 10.5, 30.0], "elements": "O Si O O O Si Si Si Si O O Si O O O O Si O O O O O O Si O Si O O O O O Si O O O O Si O O Si O O Si O Si Si O O O Si Si Si Si O Si Si O Si O O O Si Si O O O O O O O O O O Hf O O O Hf Hf Hf O O O Hf O O O O Hf Hf Hf Hf O Hf Hf O O O O O Hf Hf O O O Hf Hf Hf O O O O O O O Hf O O O O O O O Hf O O Hf Hf Hf O O Hf O O O O Hf O O O O O O Hf O Ti O O O V O O O O O O V V O V O O Ti O O O O V O V O", "tags": "100111011111110000011000110101110111101010111000010100011101000001110001222211122121211111112122112221212221222211121112211212122111221122112212111111111111111111111111111", "positions_angstrom": [[4.822, 9.899, 12.039], [4.524, 10.298, 5.973], [1.972, 4.996, 6.519], [3.26, 10.413, 10.032], [2.193, 5.111, 10.788], [3.903, 2.689, 12.165], [3.104, 3.962, 7.09], [10.013, 6.328, 12.244], [5.858, 8.961, 11.218], [0.853, 8.583, 10.369], [8.972, 2.895, 17.46], [0.641, 9.008, 11.923], [3.161, 1.293, 12.418], [7.325, 3.152, 10.664], [4.598, 0.019, 7.611], [3.506, 0.895, 5.31], [0.924, 6.164, 6.984], [7.426, 4.479, 6.366], [9.435, 8.549, 8.683], [0.463, 5.053, 12.618], [7.42, 9.247, 11.482], [1.912, 10.171, 6.915], [0.801, 6.593, 8.554], [9.848, 1.529, 6.318], [0.218, 7.697, 12.778], [7.653, 5.051, 13.784], [3.828, 8.836, 5.749], [7.791, 1.171, 12.246], [4.62, 3.964, 6.422], [2.986, 3.812, 12.931], [4.714, 5.245, 10.853], [10.435, 7.55, 9.526], [3.237, 8.404, 8.268], [5.489, 2.584, 12.516], [6.209, 5.429, 13.098], [1.609, 1.495, 14.977], [3.325, 10.389, 11.664], [7.57, 10.186, 7.566], [7.866, 3.509, 13.293], [2.565, 8.672, 6.793], [9.926, 10.08, 12.071], [9.697, 3.078, 6.724], [7.089, 2.619, 12.181], [5.548, 7.49, 11.715], [5.938, 5.964, 11.587], [2.15, 1.126, 6.193], [9.974, 0.565, 7.631], [9.91, 5.659, 6.6], [6.497, 2.114, 6.954], [3.518, 4.477, 10.115], [7.138, 0.727, 6.383], [8.484, 10.469, 11.435], [8.919, 4.444, 7.072], [8.658, 4.427, 8.691], [4.135, 9.626, 8.896], [7.328, 4.389, 9.623], [5.478, 9.099, 9.639], [2.074, 5.065, 12.401], [6.092, 4.233, 8.568], [2.112, 9.543, 12.342], [2.488, 2.455, 7.089], [8.942, 10.105, 8.449], [6.124, 3.7, 7.025], [1.508, 7.546, 6.31], [8.492, 1.073, 5.538], [7.164, 5.717, 10.538], [8.717, 0.325, 9.877], [9.756, 6.581, 10.65], [3.309, 4.565, 8.555], [6.03, 0.002, 5.437], [0.724, 1.404, 5.46], [3.739, 2.939, 10.562], [3.758, 3.036, 22.552], [5.508, 4.152, 22.834], [0.262, 5.562, 22.352], [5.502, 5.523, 24.303], [1.954, 6.697, 19.866], [7.103, 0.478, 20.249], [7.479, 5.737, 20.214], [7.261, 1.569, 23.943], [7.259, 0.312, 22.361], [10.498, 3.959, 15.679], [2.007, 10.773, 24.315], [8.073, 0.778, 16.959], [7.256, 8.286, 22.544], [5.55, 9.56, 20.759], [2.011, 9.612, 20.779], [8.915, 9.706, 20.678], [0.309, 8.583, 16.735], [3.741, 10.639, 20.206], [0.305, 5.737, 20.232], [1.842, 3.144, 18.828], [3.747, 5.563, 22.352], [5.571, 3.17, 18.929], [9.012, 4.151, 22.837], [9.005, 5.526, 24.304], [7.437, 2.561, 19.926], [5.529, 8.135, 16.856], [9.014, 10.773, 24.313], [5.509, 10.774, 24.317], [5.506, 9.404, 22.844], [3.573, 5.627, 20.258], [3.756, 0.312, 22.36], [7.852, 4.733, 18.524], [0.261, 3.036, 22.554], [3.752, 6.814, 23.937], [2.009, 4.153, 22.84], [0.397, 10.682, 20.113], [0.26, 0.314, 22.356], [0.255, 8.288, 22.547], [5.512, 2.716, 24.363], [2.001, 7.966, 24.367], [5.253, 1.528, 20.137], [4.516, 7.11, 19.228], [4.032, 2.013, 17.748], [3.76, 1.567, 23.943], [10.617, 4.497, 18.598], [6.964, 7.4, 19.199], [6.02, 8.662, 14.246], [2.011, 2.716, 24.37], [5.507, 7.964, 24.365], [3.423, 8.702, 15.022], [0.205, 9.191, 18.749], [7.254, 6.816, 23.933], [10.457, 2.292, 19.918], [7.251, 5.562, 22.348], [9.167, 5.036, 16.92], [9.007, 9.404, 22.84], [0.261, 1.565, 23.944], [2.554, 4.203, 17.082], [4.642, 3.194, 15.344], [8.687, 8.497, 18.861], [7.263, 3.037, 22.55], [9.002, 7.966, 24.364], [1.952, 10.018, 16.95], [9.052, 4.37, 20.723], [2.005, 9.404, 22.84], [3.754, 8.287, 22.553], [8.8, 0.917, 18.884], [1.8, 4.296, 20.739], [2.005, 5.524, 24.314], [9.01, 2.717, 24.37], [9.198, 6.967, 20.236], [0.255, 6.818, 23.937], [8.659, 6.086, 13.048], [2.661, 7.046, 14.826], [1.275, 6.981, 15.945], [8.954, 9.411, 16.881], [5.678, 4.71, 20.553], [5.415, 8.394, 18.554], [6.336, 10.624, 15.968], [4.239, 9.654, 18.525], [2.624, 6.391, 13.132], [0.892, 1.964, 17.406], [7.895, 5.177, 15.379], [6.518, 2.143, 17.377], [4.048, 4.5, 16.353], [9.015, 2.981, 19.207], [0.851, 9.407, 14.865], [5.221, 9.28, 15.438], [6.963, 9.778, 18.588], [3.968, 5.989, 15.495], [4.983, 1.662, 16.319], [5.219, 4.711, 17.535], [3.676, 3.859, 19.385], [4.057, 0.375, 15.245], [9.407, 1.304, 15.528], [0.282, 2.286, 15.876], [2.178, 1.33, 19.698], [2.204, 10.34, 15.353], [9.541, 6.987, 17.493]]}, "run_times": ["melt and quench of 2 cells with the learned potential PET-MAD, 64 runs (171 atoms): 2,806 to 5,474 s each on 4 vCPUs (AMD EPYC, Intel Xeon).", "r²SCAN relaxation, 127 runs (171 atoms): 115 to 875 s each on 16 vCPUs (AMD EPYC, Intel Xeon).", "HSE06 single point, 4 runs (171 atoms): 516 to 1,240 s each on 16 vCPUs (AMD EPYC, Intel Xeon)."]}